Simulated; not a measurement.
{"formula": "K4Ru2OBr10", "space_group": "I4/mmm", "property": "Mössbauer parameters", "of": {"nucleus": "99Ru"}, "method": {"name": "r²SCAN+rVV10", "program": "dft", "known_error": "In our tests its isomer shifts missed 11 measured ones by 0.06 mm/s on average, of a range of 1.9."}, "notes": ["The parameters are for atoms at rest. Velocities are for the γ ray of 89.4 keV. The coupling is eQVzz, for the excited level's tabulated quadrupole moment Q of +231 mb (Stone, IAEA, INDC(NDS)-0833, 2021).", "The isomer shift is against Ru metal, from the density at the nucleus by a straight line that is fitted to the measured shifts of 11 sites. Four of those are complex ions, which we calculated in salts of our own choice. We haven't compared this nucleus's calculated couplings with measured ones."], "caution": "The crystal's structure or ground state is in some doubt; see the notes after the results.", "values": {"sites": {"Ru": {"isomer_shift_mm_per_s": -0.41, "quadrupole_coupling_mm_per_s": 0.6, "Vzz_1e21_V_per_m2": 7.69, "asymmetry": 0, "Vzz_axis": "along c (towards a neighbouring O)"}}}, "structure": {"cell": {"a": 7.461, "c": 17.485}, "sites": [["K", "4c", 0, 0.5, 0], ["K", "4d", 0, 0.5, 0.25], ["Ru", "4e", 0, 0, 0.1022], ["O", "2a", 0, 0, 0], ["Br", "4e", 0, 0, 0.2444], ["Br", "16m", 0.2395, 0.2395, 0.1125]], "relaxed_in": "r²SCAN+rVV10", "starting_structure": "a guess, made by putting other elements into another crystal's structure, and relaxing or resizing it with learned potentials"}, "ground_state": {"method": "r²SCAN+rVV10", "program": "dft", "energy_above_hull_meV_per_atom": 2, "magnetic_order": "none"}, "notes_on_the_results": {"notes": ["By Löwdin's projections, Ru's d orbitals hold 6.70 electrons, and dxy + dx²−y² − (dxz + dyz)/2 − dz² is +0.68, with z along the axis of Vzz. These counts move charge from anions to cations, so they compare only between sites with like neighbours, and to about 0.03 electron. A positive imbalance makes Vzz more positive, but uneven p orbitals, which aren't counted, often outweigh it.", "The remaining notes are on the crystal's structure and ground state.", "At its size, the gap in r²SCAN+rVV10 is typically 20 to 40% too narrow, by our tests, and can be under half the real one."]}, "run_times": {"this_property": ["r²SCAN+rVV10 single point with electric field gradients (17 atoms, 75 k-points): 20 s on 4 vCPUs (AMD EPYC).", "r²SCAN+rVV10 single point (17 atoms, 75 k-points): 27 s on 4 vCPUs (AMD EPYC).", "Together these used 3.1 vCPU-minutes."]}}